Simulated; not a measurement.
{"formula": "LaMg2Ge2", "space_group": "I4/mmm", "property": "electric field gradients and quadrupole couplings", "method": {"name": "r²SCAN", "program": "dft", "known_error": "In our tests on 74 crystals, 83 quadrupole couplings of various elements lay typically 10% from the measured ones, and within 25% four times in five, though small ones can be far off."}, "notes": ["The gradients are for atoms at rest. Vzz is the tensor's principal value of largest size. A coupling is the size of eQVzz/h, for the isotope's tabulated quadrupole moment Q (Stone, IAEA, INDC(NDS)-0833, 2021)."], "caution": "Some of these results are doubtful; see the notes after them.", "values": {"sites": {"La": {"Vzz_1e21_V_per_m2": 4.76, "asymmetry": 0.0, "Vzz_axis": "along c", "isotope": "139La", "quadrupole_coupling_size_MHz": 23.7, "highest_NQR_line_MHz": 5.08}, "Mg": {"Vzz_1e21_V_per_m2": -0.17, "asymmetry": 0.0, "isotope": "25Mg", "quadrupole_coupling_size_MHz": 0.833, "highest_NQR_line_MHz": 0.25}, "Ge": {"Vzz_1e21_V_per_m2": 11.5, "asymmetry": 0.0, "isotope": "73Ge", "quadrupole_coupling_size_MHz": 54.3, "highest_NQR_line_MHz": 9.05}}}, "structure": {"cell": {"a": 4.368, "c": 11.748}, "sites": [["La", "2a", 0, 0, 0], ["Mg", "4d", 0, 0.5, 0.25], ["Ge", "4e", 0, 0, 0.3907]], "relaxed_in": "r²SCAN", "starting_structure": "a calculated one from the Alexandria database"}, "ground_state": {"method": "r²SCAN", "program": "dft", "energy_above_hull_meV_per_atom": 18, "magnetic_order": "none"}, "notes_on_the_results": {"notes": ["At Mg and Ge, a coarser mesh of k-points may change the gradient by up to a quarter, or by 0.04 × 10²¹ V/m² where it is small.", "The remaining notes are on the crystal's structure and ground state.", "Learned potentials relaxed some other structures of this formula and put them higher, and DFT didn't calculate them, so one may still be lower."]}, "run_times": {"this_property": ["r²SCAN single point with electric field gradients (5 atoms, 4,000 k-points): 10 s on 16 vCPUs (AMD EPYC).", "r²SCAN single point with electric field gradients (5 atoms, 1,728 k-points): 13 s on 4 vCPUs (AMD EPYC).", "Together these used 3.5 vCPU-minutes."]}}